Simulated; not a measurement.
{"formula": "TeO2", "space_group": "Fdd2", "property": "point defect", "of": {"defect": "F on O's site"}, "method": {"name": "HSE06 supercell at one k-point, with the atoms held where r²SCAN left them after a search in PBEsol, and corrected for its size", "program": "VASP 6.6.1, with our DFT code for the band gap and the permittivities, and pydefect 0.10.1 for the correction"}, "notes": ["Charges from +1 to −3 were calculated, in a supercell of 54 atoms whose images lie 10.0 Å apart. There, at one mean-value k-point, away from Γ, VASP relaxed 20 defect structures with PBEsol, and then, with r²SCAN, the best at each charge that the defect held. A relaxation stops, often at its first step in the second functional, once it is predicted to gain under 4 meV more in the first or 8 meV in the second, and that gain is counted. One that runs out of steps may have up to 50 meV left. The size correction (after Kumagai and Oba) uses a static permittivity of 5 to 28 by axis.", "A charge more negative than −1 would be unusual for this defect, and isn't counted. Its last electrons may be trapped on the host's atoms beside it.", "Only the nearest neighbours are listed, so longer bonds may be left out.", "The remaining notes are on the crystal's structure and ground state.", "The gap in r²SCAN is typically 20 to 30% too narrow, by our tests."], "caution": "Some of these results are doubtful; see the notes after them.", "structure": {"cell": {"a": 8.207, "b": 10.389, "c": 4.496}, "sites": [["Te", "8a", 0, 0, 0], ["O", "16b", 0.1015, 0.1879, 0.9641]], "relaxed_in": "r²SCAN", "starting_structure": "a calculated one from the Alexandria database"}, "values": {"host_band_gap_eV": 4.4, "stable_charges": [1, -1], "further_charges_may_be_stable": true, "transition_levels": [{"charges": "+1/-1", "above_valence_band_eV": 2.86, "below_conduction_band_eV": 1.54}]}, "ground_state": {"method": "r²SCAN", "program": "our DFT code", "energy_above_hull_meV_per_atom": 15, "magnetic_order": "none"}, "notes_on_the_results": {"notes": ["VASP then ran HSE06 on five of the defect's structures and on the perfect cell, with the atoms held. Those are the states that were stable in r²SCAN or might become so, and the hybrid hasn't tested any other charge. The valence-band top is the perfect cell's highest level, moved by r²SCAN's step from its k-point to the true top, and the gap of 4.4 eV is HSE06's by our DFT code. These values leave out spin–orbit coupling, which narrows the ground state's gap by 0.04 eV.", "The study in r²SCAN has these doubts. At a charge of −3, but for the move of the conduction-band bottom to HSE06's, electrons are bound hardly more deeply than in the perfect crystal, if at all, and may lie on the host. So that charge isn't counted. Whether a charge more negative than −1 is stable isn't known, since that turns on an energy that this method can't give. The hybrid ran only on its structures, so a level beside a charge of −3 isn't settled here either.", "As the Fermi level rises through the gap, the defect's charge seems to go from +1 to −1, then −3. (+1/−1) lies 2.86 eV above the valence-band top and 1.54 eV below the conduction-band bottom. It takes more than one electron at once (negative U), and there the charge 0 lies 0.14 eV higher. (−1/−3) isn't settled, and came out 3.18 eV above the valence-band top and 1.22 eV below the conduction-band bottom. It takes more than one electron at once (negative U), and there the charge −2 lies 0.71 eV higher.", "Counting from the valence-band top, the study from r²SCAN's energies, in the same gap, has (+1/−1) at 2.81 eV; (−1/−3) at 3.19 eV. Not all of that study's levels are settled.", "At a charge of +1, it has 1 Te at 1.94 Å, where O had 2 Te at 1.89 to 2.13 Å (of which 1 Te is now 2.61 Å away), and lies 0.3 Å off the site. At a charge of −1, it has 1 Te at 2.05 Å and 1 O at 2.46 Å, where O had 2 Te at 1.89 to 2.13 Å (of which 1 Te is now 3.00 Å away), and lies 1.3 Å off the site. At a charge of −3, it has 1 Te at 1.98 Å, where O had 2 Te at 1.89 to 2.13 Å (of which 1 Te is now 3.42 Å away), and lies 1.9 Å off the site, and one O atom has moved 1.8 Å off its site.", "At a charge of −3 at least one starting structure didn't settle, or rearranged the whole cell, and is left out.", "HSE06 often makes so wide a gap too narrow, by a few tenths of an eV or, in the widest, by over 2 eV, so levels may lie further from one edge or both than is given, and one just inside the true gap may be missed.", "The remaining notes are on the crystal's structure and ground state.", "The crystal lies 15 meV per atom above another structure of this formula, a measured one (COD 1520934) in space group P2_12_12_1.", "Another structure of this formula, a measured one (COD 1530871) in space group P4_32_12, lies 14 meV per atom below the crystal."], "on_the_method": {"known_error": "Twenty donors' levels were 0.13 eV from measured ones on average, but the eight deeper than 0.1 eV were 0.3 off and the worst 1.2."}}, "run_times": {"this_property": ["Our DFT code, r²SCAN single point (6 atoms, 5×5×5 k-mesh): 5 s on 4 vCPUs (AMD EPYC).", "Our DFT code, HSE06 single point with band energies (6 atoms, 75 k-points, bands at 3 k-points): 23 s on 16 vCPUs (AMD EPYC).", "Our DFT code, r²SCAN single point with band energies (6 atoms, 7×7×7 k-mesh, bands at 4 k-points): 8 s on 4 vCPUs (AMD EPYC).", "Our DFT code, r²SCAN DFPT Γ-point phonons, permittivity and Born charges with their ground state (6 atoms, 5×5×5 k-mesh, further k-points of its own for the field's response): 11 s on 16 vCPUs (AMD EPYC).", "pydefect, finite-size charge corrections, 25 runs: 2 to 3 s each on 4 vCPUs (AMD EPYC), summing to 53 s.", "Its runs, timed or not, include those on the perfect crystal, and the semilocal search for the defect's structures."]}}